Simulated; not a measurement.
{"title": "A matched pair for the selective deposition of Mo: MoO₂Cl₂, with Si(nPr)(OMe)₃ as the inhibitor, on Mo(110) and on HfO₂", "precursor": "MoO₂Cl₂ [dichlorodioxomolybdenum]", "inhibitor": "Si(nPr)(OMe)₃ [trimethoxy(propyl)silane]", "co-reactant": "H₂ [hydrogen]", "series": ["Selective deposition: MoO₂Cl₂ [dichlorodioxomolybdenum], after Si(nPr)(OMe)₃ [trimethoxy(propyl)silane], on two surfaces. The first is each member in turn, and the second is amorphous HfO₂ with 6.7 OH per nm²", "Selective deposition: MoO₂Cl₂ [dichlorodioxomolybdenum], after each inhibitor, on two surfaces. The first is bare Mo(110), and the second is amorphous HfO₂ with 6.7 OH per nm²", "Selective deposition: MoO₂Cl₂ [dichlorodioxomolybdenum], after Si(nPr)(OMe)₃ [trimethoxy(propyl)silane], on two surfaces. The first is bare Mo(110), and the second is each member in turn"], "method": "Plane-wave PAW DFT, on periodic slabs. Learned potentials quenched any glass and proposed the poses and paths, and r²SCAN+rVV10 refined the lowest, so it gives the structures, bond lengths and charges. The other functionals' energies are single points on those structures, with hybrids only where the slab has a gap. A lower pose or path may exist, and only a few sorts of first reaction were searched. On a layer those were up to three sorts at what is left of the surface, and one attack on the inhibitor.", "known_errors": "Such calculations failed our test of whether they predict a measured selectivity. A kinetic rule, which we fixed beforehand, turned their energies into a call of growth on one surface, on the other, or with no selectivity. It was right for 22 of 50 published cases (44%), where always saying “no selectivity” is right for 25. Of the 25 selective cases it got 6 and had 3 backwards, and it called 9 of the other 25 selective. Where all the functionals agreed it was right for 19 of 38. On 24 further cases it got 11, as does that same guess. This tests the slabs, the energies and that rule together, and says nothing of any one energy's accuracy. The simpler comparisons of rates that are given here weren't tested themselves, and neither they nor the methods' agreement should be read as a forecast of whether or where a film grows. Each surface is one small, ideal patch, which is taken to stay as it is. A rate is that of the most reactive site that was found, however scarce, so a face with few such sites can seem as reactive as one with many. Steps, grain boundaries, dirt, later reactions, the precursor's decomposition in the gas and the growth of nuclei are left out, so a ratio of first steps' rates isn't a film's selectivity. This method's transition states missed our check against measurements: r²SCAN+rVV10 put 18 of 19, mostly of small molecules on silicon and metals, lower against the gas than experiments do, and was off by 0.38 eV on average (76% of their mean size, or 3.7 decades in a rate at 250 °C), and rev-vdW-DF2 by 0.30 eV (59%). A second check judged r²SCAN+rVV10's mean errors by pass marks that we fixed beforehand. Its measurements are mostly of small molecules, and its desorptions mostly of weakly bound ones, near 200 K. The 55 free-energy barriers to desorption from metals were 22% off, mostly too high, which passes, but is no better than guessing one value for all (rev-vdW-DF2 was 30% off, mostly too low, and misses). Without Au and Ag r²SCAN+rVV10's error is 32%, which would miss. The 31 on bare oxides and graphite were 18% off, which passes (rev-vdW-DF2 was 29% off, and misses). The 20 prefactors of desorption were 1.5 decades off, mostly too high, which only just passes, but is no better than guessing one value for all. The 16 free-energy barriers to a first reaction on metals were 26% off, mostly too low, which misses (rev-vdW-DF2 was 26% off, mostly too low, and misses). The 14 free-energy barriers to a layer's decomposition on metals were 51% off, mostly too high, which misses, and is no better than guessing one value for all (rev-vdW-DF2 was 50% off, and misses). The worst was four times too high, in a perfect layer that left its fragments no free site, and 3 more layers gave no value. The 10 chances that a precursor reacts at a collision were 4.2 decades off, too high in 8, which misses, and is no better than guessing one value for all (rev-vdW-DF2 was 4.0 decades off, too high in 8, and misses). About half of those references are our estimates from the dose that saturates a face, whereas the calculation is for its best site. The 12 chances that H₂ or CH₄ reacts at a collision with a metal were 1.6 decades off, too high in 12, which passes (rev-vdW-DF2 was 1.0 decades off, too high in 10, and passes). The 43 full layers' densities were 27% off, which misses. On metals the outcome was right for 42 of 43 molecules that react on heating, and 18 of 27 that leave whole, which misses. Another 5 of its slowest cases hadn't ended. No rate was checked for a precursor of Mo, Ru or Hf, on a native oxide, or for any precursor on a layer.", "definitions": "Energies are electronic ones, in eV, with no zero-point term. A binding energy, a top and a reaction energy count from the surface and the molecule apart, and are negative where they lie lower. A reaction's top is its highest saddle, or what stands in for one, and its products may lie higher still. Its barrier is that top above the whole molecule's bound state, as it's given. No barrier was searched between that state and the gas or a path's start, so the desorption barrier is taken as the binding's size. A reaction's values are those of the site where its path was followed, and its product may lie lower at another. A table of the fastest reaction's rates takes each method's own fastest at each temperature. But on a layer each reaction's way in from the gas was followed too, and gives the top where it's the harder step. A layer's loss counts from the intact layer, with any co-reactant apart. It's that of one of the better-held molecules, so a weaker one may go sooner, and the last ones later. A method that has no value for it is given r²SCAN+rVV10's in the fates. Those and the uptakes are a freshly dosed layer's, before any co-reactant. A star marks what is bound to the surface, and ·H a molecule or ligand that has taken up a hydrogen.", "rates": {"about": "Rates are by transition-state theory, from each named method's energies on r²SCAN+rVV10's structures, with a value for each temperature. The spread is the range of the methods' logarithms. rev-vdW-DF2 and optB88-vdW are close kin, so their agreement shows little. Gases are ideal, with their translation, rigid rotation, symmetry number and spin. Calculated vibrations are r²SCAN+rVV10's harmonic ones, of the whole molecule and of the surface's light atoms that it engages. A small imaginary one counts as real, and any under 50 cm⁻¹ is raised to that. Vibrations from the clean face are r²SCAN+rVV10's harmonic ones for the same sort of state without the inhibitor, so they leave out any entropy that crowding takes. Estimated vibrations come from a rule of ours, which turns a gas's rigid motions into soft vibrations and is fitted to calculated ones, so their prefactors are only typical ones. On 919 calculated states, most of them outside that fit, it misses the free energy's thermal part by 12% on average (about 13-fold in a rate at 280 °C), and by far more with bulky ligands, so it's shifted to match a like calculated state where there is one. Every site is taken to cover 0.2 nm², to match the calculated one, to ignore its neighbours and to trap each molecule that strikes it while it's empty. Desorption follows from that by detailed balance. “At once” marks a constant over kT/h, about 10¹³ s⁻¹, where this theory fails and no spread is given. A reaction's rate is how fast an unreacted site is converted for good, if that were its only reaction. A product can fall back until its by-product leaves, or until a further step uses it up, which is assumed to take a second. Only the time that a site spends unreacted is counted, so a rate can exceed that step's. A reaction with no barrier, whose product lies below the bound molecule, is taken straight from the gas, with no wait as that molecule, so its rate is an upper limit. A layer's group that leaves as a molecule counts as lost only once it's in the gas. An H atom that splits off an arriving molecule on a metal is assumed not to return. The rate includes the wait for a molecule, so it can't exceed the collisions, and methods that all reach that limit may still differ on the barrier. Tunnelling, other conformers and a weakly bound molecule's free gliding are left out, so the spread isn't the whole error. These are single steps on an ideal face, and not rates of growth.", "celsius": [250, 400, 550], "pressures_Pa": {"precursor": 10, "inhibitor": 100, "co-reactant": 100}}, "surfaces": {"Mo(110)": {"is": "bare Mo(110)", "work_function_eV": {"r²SCAN+rVV10": 4.74}}, "HfO₂": {"is": "amorphous HfO₂ with 6.7 OH per nm²", "note": "This is one patch of 1.2 nm² of one glass, whose sites differ from each other and from other patches'.", "slab's_band_edges_from_the_vacuum_eV": {"r²SCAN+rVV10": {"highest_filled": -5.69, "lowest_empty": -1.4}, "HSE06-D3(BJ)": {"highest_filled": -6.39, "lowest_empty": -1.07}}}}, "precursor_on_the_clean_surfaces": {"Mo(110)": {"cell": "1.12 nm², 64 atoms before the gas, 3×3 k-points and 540 eV", "doubts": ["Some of these results are doubtful; see the notes after them."], "whole_molecule": {"held_by": "4 bonds between its Mo and the face's Mo, 4 bonds between its O and the face's Mo and 5 bonds between its Cl and the face's Mo", "shortest_distances_Å": {"its Mo to the face's Mo": 2.39, "its O to the face's Mo": 1.91, "its Cl to the face's Mo": 2.51}, "its_most_stretched_bond": "Mo–Cl, by 27%", "bader_charge_of_the_bound_molecule_e": -2.42, "binding_energy_eV": {"r²SCAN+rVV10": -5.06, "rev-vdW-DF2": -4.54, "optB88-vdW": -4.52, "spread": "0.54 eV (11%)"}, "vibrations": "calculated", "desorption": {"log10_prefactor_per_second_at_400_C": 17.6, "log10_rate_constant_per_second": {"r²SCAN+rVV10": [-30.1, -19.5, -12.7], "rev-vdW-DF2": [-25.1, -15.5, -9.5], "optB88-vdW": [-24.9, -15.4, -9.4], "spread": [5.2, 4.1, 3.3]}}}, "fastest_reaction_by_r²SCAN+rVV10_at_400_C": {"equation": "MoO₂Cl₂ → MoO₂Cl* + Cl*", "doubts": ["Some of these results are doubtful; see the notes after them."], "sort": "scission of its Mo–Cl bond", "bader_charge_of_the_gas's_atoms_at_its_end_e": -2.71, "reaction_energy_eV": {"r²SCAN+rVV10": -5.98, "rev-vdW-DF2": -5.35, "optB88-vdW": -5.3, "spread": "0.68 eV (11%)"}, "vibrations": "calculated", "notes_on_the_results": {"doubts": ["No barrier was found on the path to its product, so its rate is an upper limit.", "Its reaction energy is that of a lower form of the product, to which no way was calculated."]}}, "other_reactions": [{"equation": "MoO₂Cl₂ → MoOCl* + O* + Cl*, in which further bonds part too", "doubts": ["Some of these results are doubtful; see the notes after them."], "r²SCAN+rVV10": {"reaction_energy_eV": -6.15}, "notes_on_the_results": {"doubts": ["Another proposed path, which might be lower, came to nothing in DFT.", "One of its bonds parts where no saddle was located, so its saddle is that of another stage.", "Bonds other than its own changed too, and the energies include that."]}}], "notes_on_the_results": {"doubts": ["The bound molecule has a bond far longer than in the gas (Mo–Cl, by 27%), so it's only loosely called whole.", "The single point of the bound molecule has a force of 0.18 eV/Å, where the run that made its structure had 0.02. That run had no spin, and the single point has moments."]}}, "HfO₂": {"doubts": ["Some of these results are doubtful; see the notes after them."], "whole_molecule": {"held_by": "2 bonds between its Mo and the face's O, 1 bond between its O and the face's Hf, 1 hydrogen bond between its Cl and the face's H and 1 hydrogen bond between its O and the face's H", "shortest_distances_Å": {"its Mo to the face's O": 2.07, "its O to the face's Hf": 2.21, "its Cl to the face's H": 2.14}, "its_most_stretched_bond": "Mo–Cl, by 9%", "bader_charge_of_the_bound_molecule_e": -0.22, "binding_energy_eV": {"r²SCAN+rVV10": -1.92, "rev-vdW-DF2": -1.5, "optB88-vdW": -1.7, "HSE06-D3(BJ)": -1.88, "ωB97M-V": -1.86, "spread": "0.42 eV (22%)"}, "vibrations": "calculated", "desorption": {"log10_prefactor_per_second_at_400_C": 18.1, "log10_rate_constant_per_second": {"r²SCAN+rVV10": [0.8, 4.7, 7.1], "rev-vdW-DF2": [4.8, 7.8, 9.7], "optB88-vdW": [3.0, 6.4, 8.5], "HSE06-D3(BJ)": [1.3, 5.0, 7.4], "ωB97M-V": [1.4, 5.1, 7.5], "spread": [4.0, 3.1, 2.6]}}}, "fastest_reaction_by_r²SCAN+rVV10_at_400_C": {"equation": "O–H* + MoO₂Cl₂ → O–MoO₂Cl* + HCl", "doubts": ["Some of these results are doubtful; see the notes after them."], "sort": "exchange of its Cl with the face's O–H", "lengths_at_its_top_Å": {"O–H, parting": 1.37, "H–Cl, forming": 1.44, "Mo–O, forming": 1.89}, "reaction_energy_with_the_by_product_in_the_gas_eV": {"r²SCAN+rVV10": -1.02, "rev-vdW-DF2": -0.77, "optB88-vdW": -0.89, "HSE06-D3(BJ)": -1.1, "ωB97M-V": -1.01, "spread": "0.33 eV (32%)"}, "the_same_with_the_product_settled_to_a_lower_form_which_the_rates_do_not_use_eV": {"r²SCAN+rVV10": -1.22, "rev-vdW-DF2": -0.93, "optB88-vdW": -1.05, "HSE06-D3(BJ)": -1.31, "ωB97M-V": -1.21, "spread": "0.38 eV (31%)"}, "desorption_barrier_of_the_by_product_eV": {"r²SCAN+rVV10": 0.36, "rev-vdW-DF2": 0.33, "optB88-vdW": 0.36, "HSE06-D3(BJ)": 0.38, "ωB97M-V": 0.28, "spread": "0.10 eV (28%)"}, "vibrations": "calculated", "log10_prefactor_per_second_at_400_C": 12.4, "notes_on_the_results": {"doubts": ["An approximate top stands in for its transition state, so its rate is rough.", "Its top is a saddle that a separate search of ours found, and wasn't converged again here."]}}, "other_reactions": [{"equation": "MoO₂Cl₂ → MoO₂Cl* + Cl*", "doubts": ["Some of these results are doubtful; see the notes after them."], "r²SCAN+rVV10": {"reaction_energy_eV": -1.87}, "notes_on_the_results": {"doubts": ["At 400 °C its product mostly falls back.", "One of its bonds parts where no saddle was located, so its saddle is that of another stage.", "Its saddle is very loose, or another motion's."]}}, {"equation": "O–H* + MoO₂Cl₂ → O–MoOCl₂(OH)*", "doubts": ["Some of these results are doubtful; see the notes after them."], "r²SCAN+rVV10": {"reaction_energy_eV": -1.96}, "notes_on_the_results": {"doubts": ["At 400 °C its product mostly falls back.", "Its reaction energy is that of a lower form of the product, to which no way was calculated."]}}], "notes_on_the_results": {"doubts": ["D3's coefficients for Mo switch near these structures, by a step of about 0.09 eV for each such atom, so HSE06-D3(BJ)'s values are less sure."]}}}, "inhibitor_on_the_clean_surfaces": {"Mo(110)": {"cell": "1.12 nm², 64 atoms before the gas, 3×3 k-points and 540 eV", "doubts": ["Some of these results are doubtful; see the notes after them."], "whole_molecule": {"held_by": "2 bonds between its Si and the face's Mo and 4 bonds between its O and the face's Mo", "shortest_distances_Å": {"its Si to the face's Mo": 2.6, "its O to the face's Mo": 2.15}, "its_most_stretched_bond": "Si–O, by 22%", "bader_charge_of_the_bound_molecule_e": -0.93, "binding_energy_eV": {"r²SCAN+rVV10": -2.03, "rev-vdW-DF2": -1.76, "optB88-vdW": -1.78, "spread": "0.27 eV (13%)"}, "vibrations": "calculated", "desorption": {"log10_prefactor_per_second_at_400_C": 21.2, "log10_rate_constant_per_second": {"r²SCAN+rVV10": [2.4, 6.6, 9.3], "rev-vdW-DF2": [5.0, 8.6, 10.9], "optB88-vdW": [4.8, 8.5, 10.8], "spread": [2.6, 2.0, 1.6]}}}, "fastest_reaction_by_r²SCAN+rVV10_at_400_C": {"equation": "Si(nPr)(OMe)₃ → SiC₅H₁₃O₂* + CH₂O* + H*, in which further bonds part too", "doubts": ["Some of these results are doubtful; see the notes after them."], "sort": "scission of one of its C–H bonds", "lengths_at_its_top_Å": {"C–H, parting": 1.49}, "bader_charge_of_the_gas's_atoms_at_its_end_e": -1.97, "reaction_energy_eV": {"r²SCAN+rVV10": -3.41, "rev-vdW-DF2": -3.03, "optB88-vdW": -2.95, "spread": "0.46 eV (13%)"}, "vibrations": "calculated and estimated", "log10_prefactor_per_second_at_400_C": 13.3, "notes_on_the_results": {"doubts": ["Bonds other than its own changed too, and the energies include that.", "Its reaction energy is that of a lower form of the product, to which no way was calculated."]}}, "other_reactions": [{"equation": "Si(nPr)(OMe)₃ → Si(nPr)(OMe)₂* + OMe*", "doubts": ["Some of these results are doubtful; see the notes after them."], "r²SCAN+rVV10": {"reaction_energy_eV": -3.01}, "notes_on_the_results": {"doubts": ["Another proposed path, which might be lower, came to nothing in DFT.", "Its reaction energy is that of a lower form of the product, to which no way was calculated."]}}], "notes_on_the_results": {"doubts": ["The bound molecule has a bond far longer than in the gas (Si–O, by 22%), so it's only loosely called whole."]}}, "HfO₂": {"whole_molecule": {"held_by": "1 bond between its O and the face's Hf and 1 hydrogen bond between its O and the face's H", "shortest_distances_Å": {"its O to the face's Hf": 2.37, "its O to the face's H": 1.99}, "bader_charge_of_the_bound_molecule_e": 0.01, "binding_energy_eV": {"r²SCAN+rVV10": -1.54, "rev-vdW-DF2": -1.2, "optB88-vdW": -1.58, "HSE06-D3(BJ)": -1.63, "ωB97M-V": -1.67, "spread": "0.47 eV (31%)"}, "vibrations": "calculated", "desorption": {"log10_prefactor_per_second_at_400_C": 20.4, "log10_rate_constant_per_second": {"r²SCAN+rVV10": [7.0, 10.0, 11.9], "rev-vdW-DF2": [10.3, 12.6, "at once"], "optB88-vdW": [6.7, 9.8, 11.7], "HSE06-D3(BJ)": [6.2, 9.4, 11.4], "ωB97M-V": [5.7, 9.1, 11.1], "spread": [3.5, null]}}}, "fastest_reaction_by_r²SCAN+rVV10_at_400_C": {"equation": "O–H* + Si(nPr)(OMe)₃ → O–Si(nPr)(OMe)₂* + MeOH", "sort": "exchange of its OMe with the face's O–H", "lengths_at_its_top_Å": {"O–H, parting": 1.24, "Si–O, parting": 1.88, "H–O, forming": 1.19, "Si–O, forming": 1.64}, "reaction_energy_with_the_by_product_in_the_gas_eV": {"r²SCAN+rVV10": -0.8, "rev-vdW-DF2": -0.69, "optB88-vdW": -0.84, "HSE06-D3(BJ)": -0.94, "ωB97M-V": -0.83, "spread": "0.25 eV (31%)"}, "the_same_with_the_product_settled_to_a_lower_form_which_the_rates_do_not_use_eV": {"r²SCAN+rVV10": -1.09, "rev-vdW-DF2": -0.87, "optB88-vdW": -1.13, "HSE06-D3(BJ)": -1.22, "ωB97M-V": -1.2, "spread": "0.35 eV (32%)"}, "desorption_barrier_of_the_by_product_eV": {"r²SCAN+rVV10": 1.14, "rev-vdW-DF2": 1.02, "optB88-vdW": 1.12, "HSE06-D3(BJ)": 1.05, "ωB97M-V": 1.12, "spread": "0.12 eV (11%)"}, "vibrations": "calculated", "log10_prefactor_per_second_at_400_C": 10.8}, "other_reactions": [{"equation": "Si(nPr)(OMe)₃ → Si(nPr)(OMe)₂* + OMe*, with further changes of bonds", "r²SCAN+rVV10": {"reaction_energy_eV": -1.93}, "notes_on_the_results": {"doubts": ["At 400 °C its product mostly falls back.", "Bonds other than its own changed too, and the energies include that.", "A path with a saddle 0.19 eV lower was passed over, for its poorer product or its other stages."]}}]}}, "inhibitor_layers": {"Mo(110)": {"form": "a layer of SiC₅H₁₃O₂ and CH₂O from Si(nPr)(OMe)₃, held by Si–Mo and O–Mo bonds (Si(nPr)(OMe)₃ → SiC₅H₁₃O₂* + CH₂O* + ½ H₂)", "doubts": ["Some of these results are doubtful; see the notes after them."], "molecules_in_the_cell": 3, "molecules_per_nm2": 2.0, "height_Å": 6.0, "bonds_to_the_face_of_its_largest_fragment": {"Si–Mo": {"for_each_molecule": 1.0, "mean_Å": 2.5}, "O–Mo": {"for_each_molecule": 1.7, "mean_Å": 2.25}}, "share_of_the_face_hidden_from_above": 0.97, "widest_opening_from_above_Å": 0.8, "widest_opening_with_one_missing_Å": 4.0, "energy_of_adding_the_first_eV": {"r²SCAN+rVV10": -2.9, "rev-vdW-DF2": -2.66, "optB88-vdW": -2.62, "spread": "0.28 eV (10%)"}, "loss_by_heat": {"equation": "C₅H₁₃O₂Si* → C₃H₇* + C₂H₆O₂Si*", "doubts": ["Some of these results are doubtful; see the notes after them."], "reaction_energy_eV": {"r²SCAN+rVV10": 0.28, "rev-vdW-DF2": 0.32, "optB88-vdW": 0.47, "spread": "0.19 eV (68%)"}, "vibrations": "calculated and estimated", "log10_rate_of_crossing_its_top_per_molecule_per_second": {"r²SCAN+rVV10": [5.1, 6.9, 8.1], "rev-vdW-DF2": [5.3, 7.1, 8.2], "optB88-vdW": [4.3, 6.2, 7.5], "spread": [1.0, 0.9, 0.7]}, "notes_on_the_results": {"doubts": ["By r²SCAN+rVV10 at 400 °C its product mostly falls back, so its rate of crossing is an upper limit on its decomposing by this path.", "A stretch of its way has no located saddle, and a higher one may lie there.", "In C₅H₁₃O₂Si* → C₃H₇* + C₂H₆O₂Si* nothing was followed to the gas. Its products lie where the path ended, which may be far above their lowest places. So the molecule may decompose nearly as fast as it crosses that top.", "Its molecules also rest on the face by a fully bonded N, O or S. Scissions at that atom weren't searched, so the layer may go far sooner than this."]}}, "loss_by_H₂": {"equation": "C₅H₁₃O₂Si* + H₂ → C₅H₁₄O₂Si + H*", "doubts": ["An estimate of a top's vibrations is raised by 0.07 eV at 500 K, which is the median excess of the calculated ones in like losses.", "Some of these results are doubtful; see the notes after them."], "reaction_energy_with_the_by_product_in_the_gas_eV": {"r²SCAN+rVV10": 1.07, "rev-vdW-DF2": 1.0, "optB88-vdW": 1.25, "spread": "0.25 eV (23%)"}, "vibrations": "calculated and estimated", "log10_rate_per_molecule_per_second": {"r²SCAN+rVV10": [-6.3, -3.9, -2.4], "rev-vdW-DF2": [-6.1, -3.8, -2.3], "optB88-vdW": [-6.0, -3.7, -2.2], "spread": [0.3, 0.2, 0.2]}, "notes_on_the_results": {"doubts": ["Its top has no imaginary vibration among the atoms that were moved, so it's very flat, or needs more of the face to move.", "Its saddle is very loose, or another motion's.", "A path with a saddle 1.15 eV lower was passed over, for its poorer product or its other stages.", "The layer is crowded, in that its weakest molecule gains 1.0 eV less than a lone one in r²SCAN+rVV10. Any one molecule's loss can relieve that, so a fast loss may only thin the layer."]}}, "notes_on_the_results": {"doubts": ["A lone molecule's first product reacted further as DFT relaxed it, and the layer is of what it became. In a crowded layer that might not happen.", "The program warned of the cell with 4 molecules (density in vacuum)."]}}, "HfO₂": {"form": "a layer of SiC₅H₁₃O₂ from Si(nPr)(OMe)₃, held by Si–O bonds, in place of some of the face's H (Si(nPr)(OMe)₃ + H* → SiC₅H₁₃O₂* + CH₄O)", "molecules_in_the_cell": 3, "molecules_per_nm2": 2.5, "bonds_to_the_face": {"Si–O": {"for_each_molecule": 1.0, "mean_Å": 1.61}, "O–Hf": {"for_each_molecule": 0.7, "mean_Å": 2.52}}, "hydrogen_bonds": {"the face's O–H to its O": {"for_each_molecule": 0.7, "mean_Å": 1.82}}, "share_of_the_face_hidden_from_above": 0.96, "widest_opening_from_above_Å": 1.4, "widest_opening_with_one_missing_Å": 4.1, "face's_protons_left_in_the_cell": {"O–H": 5}, "energy_of_adding_the_first_eV": {"r²SCAN+rVV10": -1.0, "rev-vdW-DF2": -0.85, "optB88-vdW": -1.1, "HSE06-D3(BJ)": -1.19, "ωB97M-V": -1.07, "spread": "0.34 eV (34%)"}, "loss_by_heat": {"equation": "C₅H₁₃O₃Si* + H* → C₅H₁₄O₃Si", "doubts": ["Some of these results are doubtful; see the notes after them."], "reaction_energy_with_the_by_product_in_the_gas_eV": {"r²SCAN+rVV10": 2.25, "rev-vdW-DF2": 1.91, "optB88-vdW": 2.3, "HSE06-D3(BJ)": 2.2, "ωB97M-V": 2.36, "spread": "0.45 eV (20%)"}, "vibrations": "calculated", "log10_rate_per_molecule_per_second": {"r²SCAN+rVV10": [1.1, 5.6, 7.6], "rev-vdW-DF2": [4.3, 7.2, 8.5], "optB88-vdW": [0.5, 5.3, 7.9], "HSE06-D3(BJ)": [1.6, 5.9, 7.8], "ωB97M-V": [0.0, 4.7, 6.8], "spread": [4.3, 2.5, 1.7]}, "notes_on_the_results": {"doubts": ["A stretch of its way has no located saddle, and a higher one may lie there.", "The layer is crowded, in that its weakest molecule gains 0.5 eV less than a lone one in r²SCAN+rVV10. Any one molecule's loss can relieve that, so a fast loss may only thin the layer."]}}, "loss_by_H₂": {"equation": "C₅H₁₃O₃Si* + H₂ → C₅H₁₄O₃Si + H*", "doubts": ["Its top is the highest structure on the lowest way through all that DFT's search calculated, and may be no true saddle.", "Some of these results are doubtful; see the notes after them."], "reaction_energy_with_the_by_product_in_the_gas_eV": {"r²SCAN+rVV10": 2.75, "rev-vdW-DF2": 2.48, "optB88-vdW": 2.9, "HSE06-D3(BJ)": 2.59, "ωB97M-V": 2.76, "spread": "0.42 eV (15%)"}, "vibrations": "calculated and estimated", "log10_rate_per_molecule_per_second": {"r²SCAN+rVV10": [-14.3, -8.8, -6.2], "rev-vdW-DF2": [-12.3, -8.6, -6.3], "optB88-vdW": [-15.7, -9.7, -6.7], "HSE06-D3(BJ)": [-12.8, -8.1, -5.9], "ωB97M-V": [-14.5, -9.4, -6.9], "spread": [3.4, 1.6, 1.0]}, "notes_on_the_results": {"doubts": ["An approximate top stands in for its transition state, so its rate is rough.", "Its top has no imaginary vibration among the atoms that were moved, so it's very flat, or needs more of the face to move.", "The layer is crowded, in that its weakest molecule gains 0.5 eV less than a lone one in r²SCAN+rVV10. Any one molecule's loss can relieve that, so a fast loss may only thin the layer."]}}}}, "precursor_on_a_full_layer": {"Mo(110)": {"note": "These take the layer as given, though r²SCAN+rVV10 doesn't show it to stay at 250 or 400 or 550 °C.", "cell": "1.54 nm², with 163 atoms in the slab and its layer, 2×2 k-points and a cutoff of 540 eV", "doubts": ["Some of these results are doubtful; see the notes after them."], "not_searched": ["The products of scission of its Mo–O bond didn't keep their bonds as DFT relaxed them."], "whole_molecule": {"held_by": "the charge that it has traded with the surface, with no bond or hydrogen bond, going by distances", "shortest_distances_Å": {"its Mo to an inhibitor's H": 3.06}, "height_of_its_Mo_above_the_undisturbed_layer's_highest_heavy_atom_Å": 0.1, "bader_charge_of_the_bound_molecule_e": -0.6, "binding_energy_eV": {"r²SCAN+rVV10": -1.1, "rev-vdW-DF2": -0.94, "optB88-vdW": -1.18, "spread": "0.24 eV (22%)"}, "vibrations": "estimated", "desorption": {"log10_prefactor_per_second_at_400_C": 16.4, "log10_rate_constant_per_second": {"r²SCAN+rVV10": [7.2, 9.3, 10.5], "rev-vdW-DF2": [8.8, 10.5, 11.6], "optB88-vdW": [6.4, 8.7, 10.1], "spread": [2.4, 1.8, 1.5]}}}, "notes_on_the_results": {"doubts": ["The whole precursor binds more strongly once it has entered between the inhibitors, which is listed as a reaction.", "The bound precursor is partly or wholly an ion, with no bond to the face or the layer. Such ions repel, so this binding holds only for about one to a cell, and doesn't show that they would fill the sites. No hybrid checked that transfer of charge, which semilocal functionals tend to overstate."]}}, "HfO₂": {"note": "These take the layer as given, though r²SCAN+rVV10 doesn't show it to stay at 250 or 400 or 550 °C.", "doubts": ["Some of these results are doubtful; see the notes after them."], "not_searched": ["The clean face's reaction O–H* + MoO₂Cl₂ → O–MoOCl₂(OH)* wasn't searched here."], "whole_molecule": {"held_by": "no bond or hydrogen bond, going by distances", "shortest_distances_Å": {"its Mo to an inhibitor's H": 2.92}, "height_of_its_Mo_above_the_undisturbed_layer's_highest_heavy_atom_Å": 0.9, "bader_charge_of_the_bound_molecule_e": -0.02, "binding_energy_eV": {"r²SCAN+rVV10": -0.39, "rev-vdW-DF2": -0.34, "optB88-vdW": -0.52, "HSE06-D3(BJ)": -0.49, "spread": "0.18 eV (46%)"}, "vibrations": "estimated", "desorption": {"log10_rate_constant_per_second": {"r²SCAN+rVV10": ["at once", "at once", "at once"], "rev-vdW-DF2": ["at once", "at once", "at once"], "optB88-vdW": [12.8, "at once", "at once"], "HSE06-D3(BJ)": ["at once", "at once", "at once"]}}}, "other_reactions": [{"equation": "O–[C₅H₁₃O₂Si]* + MoO₂Cl₂ → O–MoOCl₂(O[C₅H₁₃O₂Si])*, where the inhibitor's group is in square brackets", "doubts": ["Some of these results are doubtful; see the notes after them."], "notes_on_the_results": {"doubts": ["At 400 °C its product mostly falls back.", "Its saddle wasn't followed down to the reactants and the products.", "Other bonds changed too, or an inhibitor was pushed up, and the energies include that."]}}], "notes_on_the_results": {"doubts": ["D3's coefficients for Mo switch near these structures, by a step of about 0.14 eV for each such atom, so HSE06-D3(BJ)'s values are less sure."]}}}, "precursor_on_a_layer_with_one_molecule_missing": {"Mo(110)": {"note": "These take the layer as given, though r²SCAN+rVV10 doesn't show it to stay at 250 or 400 or 550 °C.", "cell": "1.54 nm², with 138 atoms in the slab and its layer, 2×2 k-points and a cutoff of 540 eV", "not_searched": ["No further reaction was searched, since in the learned potential the precursor reacts freely with the face itself."], "whole_molecule": {"held_by": "bonding of its Mo to the face's Mo, bonding of its O to the face's Mo and bonding of its Cl to the face's Mo", "shortest_distances_Å": {"its O to the face's Mo": 2.04, "its Mo to the face's Mo": 2.45}, "height_of_its_Mo_above_the_undisturbed_layer's_highest_heavy_atom_Å": -3.2, "bader_charge_of_the_bound_molecule_e": -2.03, "binding_energy_eV": {"r²SCAN+rVV10": -5.41, "rev-vdW-DF2": -4.88, "optB88-vdW": -4.97, "spread": "0.53 eV (10%)"}, "vibrations": "estimated", "desorption": {"log10_prefactor_per_second_at_400_C": 18.2, "log10_rate_constant_per_second": {"r²SCAN+rVV10": [-32.9, -21.5, -14.3], "rev-vdW-DF2": [-27.8, -17.5, -11.0], "optB88-vdW": [-28.6, -18.2, -11.6], "spread": [5.1, 4.0, 3.3]}}}, "fastest_reaction_by_r²SCAN+rVV10_at_400_C": {"equation": "MoO₂Cl₂ → MoO₂Cl* + Cl*", "doubts": ["Some of these results are doubtful; see the notes after them."], "sort": "scission of its Mo–Cl bond", "lengths_at_its_top_Å": {"Mo–Cl, parting": 3.04}, "reaction_energy_eV": {"r²SCAN+rVV10": -5.64, "rev-vdW-DF2": -5.07, "optB88-vdW": -5.12, "spread": "0.57 eV (10%)"}, "vibrations": "from the clean face and estimated", "log10_prefactor_per_second_at_400_C": 13.2, "notes_on_the_results": {"doubts": ["By r²SCAN+rVV10 at 400 °C its product mostly falls back, so its rate rests on the assumed further step, and would be higher if that is quicker, as when its parts move apart on the metal or one of them desorbs.", "Its saddle wasn't followed down to the reactants and the products."]}}}, "HfO₂": {"note": "These take the layer as given, though r²SCAN+rVV10 doesn't show it to stay at 250 or 400 or 550 °C.", "doubts": ["Some of these results are doubtful; see the notes after them."], "not_searched": ["The clean face's reaction O–H* + MoO₂Cl₂ → O–MoOCl₂(OH)* wasn't searched here."], "whole_molecule": {"held_by": "bonding of its Mo to the face's O, bonding of its O to the face's Hf and hydrogen bonding of its Cl to the face's H", "shortest_distances_Å": {"its Cl to the face's H": 2.51, "its O to the face's Hf": 2.29, "its Mo to the face's O": 2.01}, "height_of_its_Mo_above_the_undisturbed_layer's_highest_heavy_atom_Å": -2.4, "bader_charge_of_the_bound_molecule_e": -0.24, "binding_energy_eV": {"r²SCAN+rVV10": -1.52, "rev-vdW-DF2": -1.27, "optB88-vdW": -1.56, "HSE06-D3(BJ)": -1.64, "ωB97M-V": -1.52, "spread": "0.37 eV (24%)"}, "vibrations": "estimated", "desorption": {"log10_prefactor_per_second_at_400_C": 17.2, "log10_rate_constant_per_second": {"r²SCAN+rVV10": [2.5, 5.8, 7.9], "rev-vdW-DF2": [5.0, 7.7, 9.4], "optB88-vdW": [2.1, 5.5, 7.6], "HSE06-D3(BJ)": [1.3, 4.9, 7.1], "ωB97M-V": [2.5, 5.8, 7.9], "spread": [3.7, 2.8, 2.3]}}}, "other_reactions": [{"equation": "O–[C₅H₁₃O₂Si]* + MoO₂Cl₂ → O–MoO₂Cl* + [C₅H₁₃O₂Si]Cl*, where the inhibitor's group is in square brackets", "doubts": ["Some of these results are doubtful; see the notes after them."], "r²SCAN+rVV10": {"reaction_energy_eV": -0.91}, "notes_on_the_results": {"doubts": ["At 400 °C its product mostly falls back.", "Other bonds changed too, or an inhibitor was pushed up, and the energies include that."]}}], "notes_on_the_results": {"doubts": ["Other bonds changed too, or an inhibitor was pushed up, and the energies include that.", "D3's coefficients for Mo switch near these structures, by a step of about 0.13 eV for each such atom, so HSE06-D3(BJ)'s values are less sure."]}}}, "comparison": {"about": "These are calculated steps on ideal slabs, and no forecast of whether or where a film grows, even where the methods agree. A rule that we built on such steps called 22 of 50 published cases of selective deposition rightly (44%), where always saying “no selectivity” gets 25. What follows comes from the same states as the rates above. The precursor's uptake is how often an empty site gains it for at least a second. Where the bound molecule stays that long, every collision is assumed to count, less any that a calculated saddle before that state turns back. Otherwise it's the collisions times the chance of its likeliest reaction that leaves its central atom there. It has a range where a product can fall back or carry that atom off, or where the whole molecule, if it ignored its neighbours, would fill most sites but leaves within a second, as the further step that uses that state up takes a second or no time. Where r²SCAN+rVV10 has a by-product leave within that second, its calculated exit is the further step, and gives no range. By our own criterion the inhibitor stays where a lone molecule takes the layer's form within 100 s at 100 Pa, and then can't return to the gas within a second. A form that loses an H to a metal, or an acidic one to a bare metallic nitride's N or a metal's adsorbed O (whose hop to the metal is assumed), stays instead unless it's over 0.2 eV uphill in free energy, with that H adsorbed or gone as H₂ at 0.1 Pa, and always where we lack the H's energy. The layer is then taken to be complete, unless heat removes one of its molecules, or takes one over the top of a scission on a metal (other than a β hydrogen's), within a second, which may only thin it, and the precursor then has no rate. Nor has it where a form that wouldn't last crosses such a top, or loses one of two fragments other than H, sooner than it returns to the gas. Otherwise, where no form stays the surface is taken to be clean, though a few molecules may still break there, and where only another form does, whose layer wasn't calculated, the precursor has no rate. A layer is full by our own cut-off on what a further molecule gains, and a missing molecule's site is as it was before the inhibitor came. Further bonds, cross-links and reactions of a molecule's leftover ligands are left out, and only a few sorts of loss were searched. A form that has given off a by-product is assumed not to return, though on a hydroxylated oxide it might, by taking a neighbouring OH's proton.", "the_inhibitor's_fate": {"Mo(110)": {"note": "These leave out a possible way of decomposing, which wasn't searched.", "r²SCAN+rVV10": ["thins or decomposes", "thins or decomposes", "thins or decomposes"], "rev-vdW-DF2": ["thins or decomposes", "thins or decomposes", "thins or decomposes"], "optB88-vdW": ["thins or decomposes", "thins or decomposes", "thins or decomposes"]}, "HfO₂": {"r²SCAN+rVV10": ["thins or decomposes", "thins or decomposes", "thins or decomposes"], "rev-vdW-DF2": ["thins or decomposes", "thins or decomposes", "thins or decomposes"], "optB88-vdW": ["thins or decomposes", "thins or decomposes", "thins or decomposes"], "HSE06-D3(BJ)": ["thins or decomposes", "thins or decomposes", "thins or decomposes"], "ωB97M-V": ["stays", "thins or decomposes", "thins or decomposes"]}}, "log10_of_the_precursor's_uptake_on_Mo(110)_over_that_on_HfO₂": {"without the inhibitor": {"r²SCAN+rVV10": [0.0, 0.0, 0.0], "rev-vdW-DF2": [0.0, 0.0, 0.1], "optB88-vdW": [0.0, 0.0, 0.0], "spread": [0.0, 0.0, 0.1]}}, "at_400_C": {"the inhibitor": "By r²SCAN+rVV10, on Mo(110) the inhibitor thins or decomposes, and on HfO₂ it thins or decomposes. On Mo(110) heat breaks up a better-held molecule of the layer in very roughly 10^-7 s (C₅H₁₃O₂Si* → C₃H₇* + C₂H₆O₂Si*, +0.3 eV), though its fragments may rejoin. What that leaves can differ from the calculated gap. On Mo(110) the layer is of what a lone molecule went on to become (Si(nPr)(OMe)₃ → SiC₅H₁₃O₂* + CH₂O* + ½ H₂) after scission of one of its C–H bonds, which might not happen in a crowd. On HfO₂ heat removes a better-held molecule of the layer in very roughly 10^-6 s (C₅H₁₃O₃Si* + H* → C₅H₁₄O₃Si, +2.2 eV). What that leaves can differ from the calculated gap.", "without the inhibitor": "By r²SCAN+rVV10, on Mo(110) the precursor binds by 5.1 eV and stays, and is assumed to be taken up at every collision, which is an upper limit, as any barrier on its way in is left out. On Mo(110) its bound state already has a bond far longer than in the gas, and so is partly reacted. On HfO₂ the precursor is taken up by reacting (O–H* + MoO₂Cl₂ → O–MoO₂Cl* + HCl), at very roughly 10^4 s⁻¹. On HfO₂ the top is approximate, so the rate is rough. Its calculated uptake is within tenfold on the two by all 3 methods. It's over 1 s⁻¹ on both by all 3 methods."}}}